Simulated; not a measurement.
{"formula": "Y2MgZn4Al3", "space_group": "P-4m2", "property": "orbital make-up of the electronic states", "method": {"name": "r²SCAN, with Löwdin's projections of the states", "program": "our DFT code", "known_error": "In our tests on 61 crystals, our DFT code and VASP agreed within 0.05 eV on a centre and 1 point on a share nine times in ten, but another choice of orbitals often changes a share by 10 to 60% of itself, and typically moves a centre by 0.1 eV, or by 0.3 for an early metal's d and 0.7 for a metal's p."}, "notes": ["Our DFT code projects the states on free atoms' orbitals, made orthogonal by Löwdin's method, and our own script averages over energy, so counts and shares are approximate.", "A shell's centre is the mean energy of the middle 80% of its filled states, over all its element's atoms, and its marks are the means around their 10% and 90% points. Its count includes its share of the bonds, so a formally empty shell has one too.", "In our tests against measurement (in arXiv:1505.05245 and arXiv:2007.11150), r²SCAN put the d states of Zn and Cd 1.6 to 3.2 eV too high.", "Energies are from the Fermi level, and states are counted down to −17 eV. A shell may have gaps between its marks, so its centre is a mean and needn't be a level. Weight in a distant band can pull a mark far out, and the centre too.", "Densities of states are of both spins, and are converged to about 5%, except beside narrow peaks and in dips. Those at the Fermi level are averaged over about 0.1 eV, so beside a steep edge they take in its tail.", "The rest of the states lies in shells that aren't named, such as most elements' outer s, or in no orbital, as between the atoms. Most metals' empty p shells aren't projected on, so their neighbours' counts and shares take in part of that weight.", "The d shell of Y is wide enough to take in part of the neighbours' states, so its weight in the filled states and at the Fermi level can be too high."], "structure": {"cell": {"a": 4.179, "c": 10.842}, "sites": [["Y", "2g", 0, 0.5, 0.2607], ["Mg", "1a", 0, 0, 0], ["Zn", "1c", 0.5, 0.5, 0.5], ["Zn", "1d", 0, 0, 0.5], ["Zn", "2g", 0, 0.5, 0.8553], ["Al", "1b", 0.5, 0.5, 0], ["Al", "2g", 0, 0.5, 0.6328]], "relaxed_in": "r²SCAN", "starting_structure": "a calculated one from the Alexandria database"}, "values": {"filled_shells": {"Y 4d": {"electrons_per_atom": 2.4, "centre_eV": -1.91, "lower_mark_eV": -5.9, "upper_mark_eV": -0.3}, "Zn 3d": {"electrons_per_atom": 9.9, "centre_eV": -7.61, "lower_mark_eV": -7.9, "upper_mark_eV": -7.4}, "Al 3p": {"electrons_per_atom": 3.1, "centre_eV": -2.68, "lower_mark_eV": -6.6, "upper_mark_eV": -0.6}}, "states_at_the_fermi_level_per_eV_per_atom": 0.33, "mean_states_per_eV_per_atom_in_ranges_from_the_fermi_level": {"−1.5 to 0 eV": 0.47, "−0.3 to 0 eV": 0.35, "0 to 0.3 eV": 0.32, "0 to 1.5 eV": 0.26}, "shares_at_the_fermi_level_percent": {"Y 4d": 47, "Al 3p": 26, "Zn 3d": 1, "the rest": 26}, "states_at_the_fermi_level_per_eV_per_atom_of_its_element": {"Y 4d": 0.78, "Zn 3d": 0.01, "Al 3p": 0.28}}, "ground_state": {"method": "r²SCAN", "program": "our DFT code", "energy_above_hull_meV_per_atom": 40, "magnetic_order": "none"}, "notes_on_the_results": {"notes": ["Within 1.5 eV of the Fermi level the density of states, per eV and atom and averaged over about 0.1 eV, is highest (0.58) at −0.95 eV. It stays above half of that from −2.93 to +0.23 eV, which reaches beyond those 1.5 eV. Within 1.5 eV of the Fermi level it is lowest (0.17) at +1.15 eV."]}, "run_times": {"this_property": ["Our DFT code, r²SCAN single point with density of states (10 atoms, 324 k-points, 1,536-point k-mesh for the density of states): 23 s on 16 vCPUs (AMD EPYC)."]}}